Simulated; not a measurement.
{"formula": "AlVO4", "space_group": "Cmcm", "property": "band gap", "method": {"name": "HSE06, without phonons or spin–orbit coupling, but for the values that name the coupling", "program": "dft"}, "caution": "The crystal's structure or ground state is in some doubt; see the notes after the results.", "values": {"band_gap_eV": 4.75, "gap_type": "direct", "valence_top_at": "Γ", "conduction_bottom_at": "Γ", "least_direct_gap_eV": 4.75, "band_gap_with_spin_orbit_eV": 4.75}, "structure": {"cell": {"a": 5.497, "b": 8.067, "c": 5.822}, "sites": [["Al", "4a", 0, 0, 0], ["V", "4c", 0, 0.3578, 0.25], ["O", "8f", 0, 0.2334, 0.0257], ["O", "8g", 0.2286, 0.9807, 0.25]], "relaxed_in": "r²SCAN", "starting_structure": "a calculated one from the Alexandria database"}, "ground_state": {"method": "r²SCAN", "program": "dft", "energy_above_hull_meV_per_atom": 21, "band_gap_eV": 3.54, "magnetic_order": "none"}, "notes_on_the_results": {"notes": ["Spin–orbit coupling doesn't change the gap in r²SCAN on this structure, and so is taken not to change HSE06's.", "The remaining notes are on the crystal's structure and ground state.", "The crystal lies 21 meV per atom above another structure of this formula, one from the Materials Project in space group P-1."], "on_the_method": {"known_error": "In our tests on 35 oxides of early transition metals to which it gave over 4 eV, HSE06's gap was always wider than the measured one, mostly an edge of absorption, by 1.0 eV on average."}}, "run_times": {"this_property": ["HSE06 single point with band energies (12 atoms, 48 k-points, bands at 3 k-points): 12 s on 16 vCPUs (AMD EPYC).", "r²SCAN+SOC single point with band energies (12 atoms, 72 k-points, with a search for the band edges over many further k-points): 6 s on 16 vCPUs (AMD EPYC).", "Together these used 4.8 vCPU-minutes.", "Of these, the runs added for a study of the band edges with spin–orbit coupling (methods run: r²SCAN+SOC) used 96 vCPU-seconds.", "A calculation may also rest on runs that weren't added for it."]}}